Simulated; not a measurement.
{"fragment": "Al(CH3)Cl2", "formula": "AlCH3Cl2", "face": "θ-CuAl₂(101)", "about": "Part of a network of reactions for the thermal atomic layer deposition of CuAl2 on itself. The slab was cut from the crystal at rev-vdW-DF2's lattice (a = 6.044, c = 4.870 Å), and is 6.3 Å thick, with its lowest 42% of atoms held and Al and Cu outermost. In rev-vdW-DF2 its surface energy is 20% above that of the lowest face that was tried, (001), at chemical potentials midway between those of the film's equilibria with its two neighbouring solids. In rev-vdW-DF2's tests of this slab with Cl, CO and an adatom, a finer k-mesh than the energies' moved an energy of adsorption by up to 0.03 eV (2.5%), a wider cell (where the site was the same) by 0.01 eV (1.1%), and more held layers by 0.11 eV (10.4%), where the percentages are of those energies' mean size. By rev-vdW-DF2's static energies this ending would take up more Al even at the film's Al-poor limit, so a lone fragment here binds to a face that would probably be partly covered. The film is taken to be this form of the crystal, though it may grow in another, or be amorphous.", "method": "Plane-wave PAW DFT. rev-vdW-DF2 made the structures and vibrations, from starts that learned potentials proposed, and r²SCAN+rVV10, optB88-vdW and RPBE are single points on those structures. optB88-vdW is close kin to rev-vdW-DF2, so their agreement shows little, and RPBE has no dispersion, so it binds large fragments too weakly. A star marks what is adsorbed. Each fragment is alone in its cell on a clean face, where a film that grows is crowded and rough. Energies are electronic, with no zero-point energy unless they say so. The slab is Al48Cu24, with its lowest 30 atoms held, in a cell of 1.41 nm² by 25 Å, with a dipole correction. Its k-mesh is 2×2 shifted for structures and 3×3 shifted for energies, which are extrapolated from a Gaussian smearing of 0.2 eV. Each energy had a search for lower electronic states. rev-vdW-DF2's also tested for a magnet, and the other methods have spin only where it found one. Free molecules and solids were relaxed in rev-vdW-DF2 too, in cells and meshes of their own, and each method has one cutoff for them and the slab. Atoms count as bonded within 1.22 times the sum of their covalent radii plus 0.1 Å, and hollows of different stacking aren't told apart. Wavenumbers are with the slab held still, so by the reduced mass the stretch of a bond to one of its atoms is too low, by up to about half where that atom is much the lighter.", "search": "The learned potential PET-MAD relaxed 112 starts, which were made by docking it at random sites. It then tried 64 changes to the lowest. Another learned potential relaxed 144 more starts. DFT relaxed 5 of the proposed structures.", "known_errors": ["Against 9 binding energies of H, O and small molecules on Ru, Rh and Ir, derived from measurements, the mean absolute error was 0.33 eV (29% of the mean size) in rev-vdW-DF2, 0.49 (43%) in r²SCAN+rVV10, 0.33 (29%) in optB88-vdW and 0.29 (25%) in RPBE. In rev-vdW-DF2, all of them were too strong. RPBE's error is mostly that of NH₃ and two alkanes, which it binds too weakly or not at all. In rev-vdW-DF2, 7 differences between them of over 0.2 eV (0.61 on average) were 25% off, and 100% had the right sign. So rev-vdW-DF2 missed our pass mark (0.2 eV and 25%, with differences under 50% off and 85% right in sign). Trends between faces are barely tested. No measured case had a halogen, a precursor or a large ligand, or was on Mo or a compound.", "In all 26 whole reactions that were checked against tabulated enthalpies (of metal halides, carbonyls and RuO₄), all four methods put the way from the gaseous precursor to the film too far uphill, by a mean 1.6 to 1.9 eV a molecule (47% to 57% of the mean size). Their spread doesn't show this error, and how it's shared among the steps is unknown.", "A random 75 early fragments were searched again, about three times as hard and from another seed. In rev-vdW-DF2 that found a state over 0.1 eV lower (3% of a mean formation energy) in 6 of them, by at most 0.8 eV. The larger ones among them had had about 50 to 65 starts on PET-MAD, where later ones have 112."], "first_starts_that_became_something_else_on_PET-MAD": {"Al(CH3)Cl* + Cl*": 2}, "adsorption_energy_eV": {"reaction": "Al(CH3)Cl2(g) → Al(CH3)Cl2*", "rev-vdW-DF2": -1.41, "r²SCAN+rVV10": -1.63, "optB88-vdW": -1.44, "RPBE": -0.57, "range": "1.06 eV, 84% of their mean size (0.22 eV without RPBE)", "signs": "agree"}, "formation_energy_eV": {"reaction": "Al(solid) + CH4(g) + 2 HCl(g) → Al(CH3)Cl2* + 1.5 H2(g)", "rev-vdW-DF2": -2.94, "r²SCAN+rVV10": -3.18, "optB88-vdW": -3.22, "RPBE": -1.99, "range": "1.23 eV, 43% of their mean size (0.28 eV without RPBE)", "signs": "agree"}, "desorption": {"about": "Whole, by detailed balance with an ideal gas, assuming that every collision sticks with no barrier, on 15 sites a nm². It may react sooner. The adsorbate's atoms vibrate harmonically on a rigid slab, with imaginary modes and those under 50 cm⁻¹ raised to that, which understates the entropy of what is loosely bound.", "°C": [200, 300, 400], "rev-vdW-DF2_zero_point_change_on_adsorbing_eV": 0.01, "free_energy_of_adsorption_at_10_Pa_eV": {"rev-vdW-DF2": [-0.12, 0.14, 0.39], "r²SCAN+rVV10": [-0.34, -0.09, 0.17], "optB88-vdW": [-0.15, 0.11, 0.36], "RPBE": [0.72, 0.98, 1.23]}, "log10_rate_constant_per_s": {"rev-vdW-DF2": [2.6, 5.0, 6.7], "r²SCAN+rVV10": [0.2, 3.1, 5.1], "optB88-vdW": [2.3, 4.8, 6.5], "RPBE": [11.6, 12.4, 13.0], "range": [11.4, 9.3, 7.9], "range_without_RPBE": [2.4, 1.9, 1.6]}}, "in_rev-vdW-DF2": {"bonded": "Al to 1 Al and 1 Cu; Cl to 1 Al (×2)", "bonds_to_the_slab_Å": {"Al1–Cu(s)": [2.38], "Al1–Al(s)": [2.98], "Cl6–Al(s)": [2.62], "Cl7–Al(s)": [2.31]}, "own_bonds_Å": {"Al1–C2": 1.95, "C2–H3": 1.1, "C2–H4": 1.1, "C2–H5": 1.1, "Al1–Cl6": 2.26, "Al1–Cl7": 2.42}, "bader_charge_e": -0.31, "bader_charges_e": {"Al1": 2.1, "C2": -0.72, "H3": 0.01, "H4": 0.01, "H5": 0.01, "Cl6": -0.86, "Cl7": -0.86}, "work_function_eV": {"clean": 4.6, "with_it": 4.61}, "d_band_centre_of_the_bonded_atoms_when_clean_eV": -3.3, "largest_move_of_a_slab_atom_Å": 0.28, "wavenumbers_cm-1": "36 47 58 89 111 120 132 139 168 233 273 345 635 656 660 1176 1395 1397 2931 3008 3012", "poses_and_their_eV_above_it_on_the_structures_mesh": [["Al to 1 Al and 1 Cu; Cl to 1 Al (×2)", 0.0], ["Al to 1 Al and 1 Cu; Cl to 1 Al", 0.01], ["Al to 1 Al and 1 Cu; Cl to 1 Al", 0.17]], "structure_Å": "Al1 0.00 0.00 1.98; C2 0.04 1.15 3.56; H3 -0.92 1.68 3.68; H4 0.22 0.56 4.48; H5 0.84 1.90 3.47; Cl6 -1.47 -1.71 2.16; Cl7 2.02 -1.32 2.14; Cu(s) -0.06 0.41 -0.36; Al(s) 1.63 -1.31 -0.14; Al(s) -1.17 -1.93 -0.43"}, "run_times": ["a search for a fragment's poses with the learned potential PET-MAD (79 atoms): 560 s on 16 vCPUs (Intel Xeon).", "relaxations with a learned potential, and not DFT (79 atoms): 26 s on one shared H100.", "rev-vdW-DF2 relaxation of a slab, 6 runs (72 to 79 atoms): 53 to 615 s each on 16 vCPUs (Intel Xeon).", "rev-vdW-DF2 single point on a slab, with a search for lower electronic states, 4 runs (72 to 79 atoms): 18 to 512 s each on 16 vCPUs (AMD EPYC, Intel Xeon).", "r²SCAN+rVV10 single point on a slab, with a search for lower electronic states, 2 runs (72 to 79 atoms): 288 to 322 s each on 16 vCPUs (Intel Xeon).", "optB88-vdW single point on a slab, with a search for lower electronic states, 2 runs (72 to 79 atoms): 32 to 77 s each on 16 vCPUs (Intel Xeon).", "RPBE single point on a slab, with a search for lower electronic states, 2 runs (72 to 79 atoms): 27 to 33 s each on 16 vCPUs (AMD EPYC).", "rev-vdW-DF2 force constants of an adsorbate by finite differences in the DFT code, 2 runs (79 atoms): 366 to 677 s each on 16 vCPUs (AMD EPYC, Intel Xeon)."]}